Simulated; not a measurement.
{"material": "Pd₂Ga on Ge(111)", "family": "metallic compounds on silicon and germanium", "design": {"semiconductor": "Ge", "face": "(111)", "contact": "Pd2Ga"}, "name": "Pd₂Ga on Ge(111)", "semiconductor": "Ge", "semiconductor_face": "(111)", "contact": "Pd2Ga", "contact_structure": "relaxed from COD 8102983", "contact_space_group": "Pnma", "spin": "none, so any magnetic order is left out", "terminating_element": null, "segregated_element": null, "method": "Periodic cells of alternating semiconductor and contact, each with two interfaces and its own orientation of the contact, which takes the strain. The learned potential PET-MAD chose each cell's endings and arrangement. Our DFT code then relaxed all but the semiconductor's middle in r²SCAN (PAW, 480 eV). A barrier joins r²SCAN's Fermi level to the bulk's HSE06 band edges through the electrostatic potential in that middle, with spin–orbit coupling in the valence edge. It and the interface energy are means of the cell's two interfaces. The interface energy is against the bulk semiconductor and the strained contact, whose strain energy is the learned potential's, at the chemical potentials given, which are in the middle of any range that is left free, and against the pure element for any added atoms. That with no reservoir has each cell at the potentials that favour it least, of those that the two crystals allow. A relaxation has settled once its forces are under 0.12 eV/Å and the next step promises under 0.03 eV, or once they are under 0.35 eV/Å and two steps have gained under 0.03 eV.", "check_against_measurements": {"summary": "This method failed its comparison with measurements on such contacts. Against published barriers of 12 compound contacts on Si and Ge, half of them sputtered nitrides and most with one reading, it was 0.30 eV off (root mean square). The difference between two contacts was 0.36 eV off, which is worse than the 0.26 eV of predicting none, and had the right sign in only 7 of 18 pairs that differ by 0.2 eV or more. Three of the nitrides, including the worst miss, had an amorphous layer at the interface, which the calculation lacks, but it fails without them too. SiGe and interface energies are unchecked. So these values are this method's, and aren't known to be a real contact's.", "properties": {}}, "known_limit": "In the comparison with measurements, six of the seven contacts on Ge whose electron barriers were calculated under 0.35 eV measure 0.49 to 0.60 eV. So a low calculated electron barrier on Ge, or a high one for holes, is probably not a real contact's.", "notes": ["every interface is clean and at 0 K; the search lets the outer 3 to 4 Å of each crystal mix, which for a reactive metal can take up most or all of the contact, as that may be only 11 Å thick", "the search is short and can miss the lowest arrangement, and the barriers have no image lowering or band bending", "the k-mesh is shifted to leave out the zone's centre, so states at a band's very edge aren't sampled; a negative barrier means that the Fermi level lies in the band, and its size is rough", "VASP supplied the band edges' small steps from the k-mesh to the true extrema, and the spin–orbit shift"], "caution": "Some of these results are doubtful; see the notes after them.", "electron_barrier_eV": 0.67, "hole_barrier_eV": -0.01, "hse06_band_gap_eV": 0.65, "interface_energy_J_per_m2": 0.68, "interface_energy_with_no_reservoir_J_per_m2": 1.11, "values_are": "means over the cells", "cells_without_a_result": 0, "barrier_standard_error_eV": 0.08, "barrier_standard_error_is": "from the 0.14 eV by which such a contact's cells usually scatter", "chemical_potentials_against_the_elements_eV": {"Ge": 0.0, "Pd": -0.49, "Ga": -0.98}, "cells": [{"contact_face": "(011)", "contact_strains_percent": [4.6, -4.2], "area_angstrom2": 97.6, "formula": "Ga24Ge103Pd59", "electron_barrier_eV": 0.67, "hole_barrier_eV": -0.02, "interface_energy_J_per_m2": 0.63, "rough_electron_barriers_at_the_semiconductors_upper_and_lower_faces_from_the_field_in_its_middle_eV": [0.57, 0.77], "k_mesh": [4, 4, 1], "largest_force_eV_per_angstrom": 0.079, "relaxation_settled": true, "thickest_mixed_layer_angstrom": 1.5, "contact_atoms": 83, "contact_atoms_over_3.6_angstrom_from_the_semiconductors": 43, "structure_from_the_learned_potential": {"lattice_angstrom": [[-2.007, 10.427, 0.0], [-8.027, -6.951, 0.0], [0.78, 5.374, 36.302]], "species": ["Pd", "Pd", "Ga", "Pd", "Pd", "Ga", "Ga", "Ga", "Ga", "Ga", "Ga", "Pd", "Ga", "Pd", "Pd", "Pd", "Pd", "Pd", "Pd", "Pd", "Ge", "Ge", "Pd", "Ge", "Ge", "Pd", "Pd", "Pd", "Ge", "Ge", "Ge", "Pd", "Ge", "Ge", "Ge", "Ge", "Ge", "Ge", "Ge", "Ge", "Ge", "Ge", "Ge", "Ge", "Ge", "Ge", "Ge", "Ge", "Ge", "Ge", "Ge", "Ge", "Ge", "Ge", "Ge", "Ge", "Ge", "Ge", "Ge", "Ge", "Ge", "Ge", "Ge", "Ge", "Ge", "Ge", "Ge", "Ge", "Ge", "Ge", "Ge", "Ge", "Ge", "Ge", "Ge", "Ge", "Ge", "Ge", "Ge", "Ge", "Ge", "Ge", "Ge", "Ge", "Ge", "Ge", "Ge", "Ge", "Ge", "Ge", "Ge", "Ge", "Ge", "Ge", "Ge", "Ge", "Ge", "Ge", "Ge", "Ge", "Ge", "Ge", "Ge", "Ge", "Ge", "Ge", "Ge", "Ge", "Ge", "Ge", "Ge", "Ge", "Ge", "Ge", "Ge", "Ge", "Ge", "Pd", "Ge", "Ge", "Ge", "Ge", "Ge", "Ge", "Pd", "Ge", "Ge", "Ge", "Pd", "Ge", "Ge", "Pd", "Pd", "Pd", "Pd", "Pd", "Pd", "Pd", "Pd", "Ga", "Pd", "Ga", "Pd", "Ga", "Pd", "Ga", "Ga", "Ga", "Ga", "Ga", "Pd", "Pd", "Pd", "Pd", "Pd", "Pd", "Pd", "Pd", "Pd", "Pd", "Pd", "Pd", "Pd", "Pd", "Pd", "Pd", "Ga", "Ga", "Ga", "Ga", "Ga", "Ga", "Ga", "Ga", "Pd", "Pd", "Pd", "Pd", "Pd", "Pd", "Pd", "Pd", "Pd", "Pd", "Pd", "Pd"], "cartesian_positions_angstrom": [[-3.269, 8.847, -14.886], [-2.273, 3.809, -14.762], [-6.798, 4.857, -14.768], [-5.638, -3.086, -14.663], [-6.477, 2.054, -14.703], [-5.772, -0.404, -14.69], [-1.403, 1.085, -14.698], [-2.468, 6.363, -14.596], [-8.964, 2.413, -13.952], [-7.959, -2.9, -13.597], [-3.289, -2.627, -13.768], [-3.387, -0.066, -13.641], [-4.151, 2.6, -13.555], [-7.062, -5.383, -13.575], [-4.643, 5.165, -13.386], [-8.041, 0.098, -13.32], [-1.506, 2.36, -12.418], [-5.6, -1.13, -12.241], [-2.938, 9.987, -12.349], [-1.858, 5.251, -12.229], [-6.174, 1.348, -12.094], [-7.247, 4.954, -11.946], [-8.239, 2.635, -11.567], [-2.042, 7.755, -11.821], [-3.113, -1.11, -11.311], [-6.851, -3.608, -11.219], [-3.9, 1.182, -11.19], [-5.428, 3.598, -11.085], [-7.735, -1.203, -11.016], [-3.952, 5.945, -10.96], [-7.967, -5.787, -10.834], [-6.047, 7.046, -11.54], [-2.882, 3.449, -10.706], [-6.05, -3.49, -8.839], [-7.979, -0.049, -8.749], [-3.96, 0.074, -8.819], [-6.014, 3.453, -8.697], [-4.017, 6.871, -8.618], [-7.98, -6.85, -8.573], [-2.034, 3.496, -8.411], [-1.975, 8.104, -7.898], [-4.044, -2.278, -7.908], [-5.992, 1.136, -7.842], [-7.981, -2.315, -7.774], [-7.958, 4.683, -7.778], [-2.022, 1.148, -7.747], [-4.075, 4.602, -7.689], [-8.027, -2.317, -5.325], [-2.007, 8.11, -5.325], [-6.02, 1.158, -5.325], [-8.027, 4.634, -5.325], [-2.007, 1.158, -5.325], [-4.013, 4.634, -5.325], [-4.013, -2.317, -5.325], [-6.02, -1.158, -4.506], [-8.027, 2.317, -4.506], [-4.013, 2.317, -4.506], [-6.02, 5.793, -4.506], [-8.027, -4.634, -4.506], [-2.007, 5.793, -4.506], [-2.007, -1.158, -4.506], [-6.02, -1.158, -2.048], [-8.027, 2.317, -2.048], [-4.013, 2.317, -2.048], [-6.02, 5.793, -2.048], [-8.027, -4.634, -2.048], [-2.007, 5.793, -2.048], [-2.007, -1.158, -2.048], [-4.013, 0.0, -1.229], [-6.02, 3.476, -1.229], [-2.007, 3.476, -1.229], [-4.013, 6.951, -1.229], [-6.02, -3.476, -1.229], [-8.027, 0.0, -1.229], [-2.007, 10.427, -1.229], [-4.013, 0.0, 1.229], [-6.02, 3.476, 1.229], [-2.007, 3.476, 1.229], [-4.013, 6.951, 1.229], [-6.02, -3.476, 1.229], [-8.027, 0.0, 1.229], [0.0, 0.0, 1.229], [-2.007, 1.158, 2.048], [-4.013, 4.634, 2.048], [-8.027, -2.317, 2.048], [-2.007, 8.11, 2.048], [-4.013, -2.317, 2.048], [-6.02, 1.158, 2.048], [-8.027, 4.634, 2.048], [-2.007, 1.158, 4.506], [-4.013, 4.634, 4.506], [-8.027, -2.317, 4.506], [-2.007, 8.11, 4.506], [-4.013, -2.317, 4.506], [-6.02, 1.158, 4.506], [-8.027, 4.634, 4.506], [-8.027, -4.634, 5.325], [-2.007, 5.793, 5.325], [-6.02, -1.158, 5.325], [-8.027, 2.317, 5.325], [-2.007, -1.158, 5.325], [-4.013, 2.317, 5.325], [-6.02, 5.793, 5.325], [-2.007, 5.804, 7.775], [-4.064, 2.335, 7.769], [-8.038, -4.609, 7.785], [-6.024, -1.123, 7.799], [-6.022, 5.772, 7.798], [-7.972, 2.318, 7.825], [-2.05, -1.185, 7.826], [-10.034, 3.466, 8.5], [-2.057, 3.479, 8.561], [-6.028, -3.45, 8.582], [-8.037, -0.011, 8.652], [-4.026, 0.046, 8.652], [-4.01, 6.893, 8.695], [-5.992, 3.498, 8.791], [-3.841, 8.556, 10.714], [-9.864, 3.452, 10.939], [-2.45, 3.621, 10.983], [-6.227, -3.36, 11.043], [-4.177, 5.876, 11.091], [-8.135, -0.389, 11.096], [-3.834, -0.049, 11.14], [-5.268, 3.633, 11.149], [-7.512, 4.566, 11.324], [-4.117, -2.451, 11.888], [-1.822, 8.045, 12.087], [-8.348, -2.594, 12.112], [-0.948, 1.795, 12.171], [-6.176, 1.605, 12.231], [-6.076, -0.819, 12.413], [-3.452, 1.881, 12.605], [-8.232, 2.926, 13.031], [-4.194, 7.179, 13.174], [-3.112, 4.632, 13.163], [-1.982, -0.454, 13.208], [-6.383, -4.569, 13.325], [-5.546, 3.06, 14.176], [-9.101, -1.271, 14.326], [-4.63, -2.328, 14.336], [-5.754, 5.565, 14.381], [-1.01, 2.887, 14.372], [-4.635, 0.247, 14.377], [-1.878, 8.143, 14.487], [-8.036, -6.426, 14.582], [-7.549, 1.794, 15.362], [-3.289, 3.296, 15.384], [-2.257, -1.872, 15.458], [-6.716, -3.326, 15.466], [-6.836, -0.788, 15.421], [-7.725, 4.362, 15.583], [-2.471, 0.822, 15.625], [-3.425, 6.03, 15.626], [-1.136, 4.49, 16.626], [-2.152, 9.692, 16.762], [-5.25, 1.475, 16.512], [-6.244, 6.666, 16.67], [-9.024, 0.251, 16.902], [-8.048, -4.984, 16.876], [-5.164, 4.174, 16.857], [-4.22, -1.029, 16.883], [-2.871, 2.604, 17.82], [-3.855, 7.8, 17.863], [-7.491, 2.597, 17.862], [-6.532, -2.618, 17.855], [-3.067, 5.398, 18.047], [-2.096, 0.182, 18.079], [-7.703, 5.108, 18.044], [-6.69, -0.076, 17.967], [-8.596, -3.784, 18.986], [-9.557, 1.451, 19.067], [-5.216, 2.953, 19.095], [-4.121, -2.344, 19.05], [-8.736, -1.258, 19.206], [-7.708, -6.438, 19.264], [-5.416, 5.672, 19.212], [-4.43, 0.599, 19.156], [-3.099, 4.066, 20.177], [-2.076, -1.14, 20.249], [-7.217, 1.115, 20.223], [-6.147, -4.113, 20.233], [-3.013, 6.821, 20.405], [-2.026, 1.559, 20.414], [-7.123, 3.834, 20.586], [-6.046, -1.343, 20.286]]}, "structure_relaxed_in_r2scan": {"lattice_angstrom": [[-2.007, 10.427, 0.0], [-8.027, -6.951, 0.0], [0.711, 5.347, 36.288]], "species": ["Pd", "Pd", "Ga", "Pd", "Pd", "Ga", "Ga", "Ga", "Ga", "Ga", "Ga", "Pd", "Ga", "Pd", "Pd", "Pd", "Pd", "Pd", "Pd", "Pd", "Ge", "Ge", "Pd", "Ge", "Ge", "Pd", "Pd", "Pd", "Ge", "Ge", "Ge", "Pd", "Ge", "Ge", "Ge", "Ge", "Ge", "Ge", "Ge", "Ge", "Ge", "Ge", "Ge", "Ge", "Ge", "Ge", "Ge", "Ge", "Ge", "Ge", "Ge", "Ge", "Ge", "Ge", "Ge", "Ge", "Ge", "Ge", "Ge", "Ge", "Ge", "Ge", "Ge", "Ge", "Ge", "Ge", "Ge", "Ge", "Ge", "Ge", "Ge", "Ge", "Ge", "Ge", "Ge", "Ge", "Ge", "Ge", "Ge", "Ge", "Ge", "Ge", "Ge", "Ge", "Ge", "Ge", "Ge", "Ge", "Ge", "Ge", "Ge", "Ge", "Ge", "Ge", "Ge", "Ge", "Ge", "Ge", "Ge", "Ge", "Ge", "Ge", "Ge", "Ge", "Ge", "Ge", "Ge", "Ge", "Ge", "Ge", "Ge", "Ge", "Ge", "Ge", "Ge", "Ge", "Ge", "Pd", "Ge", "Ge", "Ge", "Ge", "Ge", "Ge", "Pd", "Ge", "Ge", "Ge", "Pd", "Ge", "Ge", "Pd", "Pd", "Pd", "Pd", "Pd", "Pd", "Pd", "Pd", "Ga", "Pd", "Ga", "Pd", "Ga", "Pd", "Ga", "Ga", "Ga", "Ga", "Ga", "Pd", "Pd", "Pd", "Pd", "Pd", "Pd", "Pd", "Pd", "Pd", "Pd", "Pd", "Pd", "Pd", "Pd", "Pd", "Pd", "Ga", "Ga", "Ga", "Ga", "Ga", "Ga", "Ga", "Ga", "Pd", "Pd", "Pd", "Pd", "Pd", "Pd", "Pd", "Pd", "Pd", "Pd", "Pd", "Pd"], "cartesian_positions_angstrom": [[-3.219, 8.894, -14.918], [-2.24, 3.838, -14.753], [-6.779, 4.912, -14.729], [-5.602, -3.083, -14.592], [-6.432, 2.119, -14.614], [-5.736, -0.348, -14.667], [-1.358, 1.064, -14.674], [-2.412, 6.381, -14.569], [-8.976, 2.414, -13.95], [-7.965, -2.93, -13.58], [-3.198, -2.6, -13.801], [-3.365, -0.061, -13.647], [-4.053, 2.589, -13.528], [-7.037, -5.394, -13.532], [-4.591, 5.164, -13.448], [-8.046, 0.114, -13.351], [-1.504, 2.325, -12.407], [-5.62, -1.168, -12.251], [-2.95, 9.884, -12.273], [-1.871, 5.251, -12.198], [-6.144, 1.313, -12.074], [-7.34, 4.905, -11.752], [-8.225, 2.598, -11.596], [-1.986, 7.703, -11.662], [-3.176, -1.176, -11.317], [-6.891, -3.581, -11.186], [-3.868, 1.124, -11.172], [-5.436, 3.56, -11.072], [-7.76, -1.134, -11.019], [-4.057, 5.811, -10.976], [-7.974, -5.83, -10.814], [-6.103, 6.986, -11.684], [-2.882, 3.427, -10.685], [-6.073, -3.485, -8.804], [-7.99, -0.025, -8.734], [-3.972, 0.066, -8.803], [-6.014, 3.467, -8.664], [-4.045, 6.885, -8.663], [-7.993, -6.849, -8.531], [-2.057, 3.499, -8.398], [-1.999, 8.096, -7.916], [-4.053, -2.282, -7.912], [-5.987, 1.14, -7.834], [-8.01, -2.311, -7.786], [-7.96, 4.685, -7.776], [-2.038, 1.15, -7.744], [-4.075, 4.631, -7.689], [-8.027, -2.317, -5.325], [-2.007, 8.11, -5.325], [-6.02, 1.158, -5.325], [-8.027, 4.634, -5.325], [-2.007, 1.158, -5.325], [-4.013, 4.634, -5.325], [-4.013, -2.317, -5.325], [-6.02, -1.158, -4.506], [-8.027, 2.317, -4.506], [-4.013, 2.317, -4.506], [-6.02, 5.793, -4.506], [-8.027, -4.634, -4.506], [-2.007, 5.793, -4.506], [-2.007, -1.158, -4.506], [-6.02, -1.158, -2.048], [-8.027, 2.317, -2.048], [-4.013, 2.317, -2.048], [-6.02, 5.793, -2.048], [-8.027, -4.634, -2.048], [-2.007, 5.793, -2.048], [-2.007, -1.158, -2.048], [-4.013, 0.0, -1.229], [-6.02, 3.476, -1.229], [-2.007, 3.476, -1.229], [-4.013, 6.951, -1.229], [-6.02, -3.476, -1.229], [-8.027, 0.0, -1.229], [-2.007, 10.427, -1.229], [-4.013, 0.0, 1.229], [-6.02, 3.476, 1.229], [-2.007, 3.476, 1.229], [-4.013, 6.951, 1.229], [-6.02, -3.476, 1.229], [-8.027, 0.0, 1.229], [0.0, 0.0, 1.229], [-2.007, 1.158, 2.048], [-4.013, 4.634, 2.048], [-8.027, -2.317, 2.048], [-2.007, 8.11, 2.048], [-4.013, -2.317, 2.048], [-6.02, 1.158, 2.048], [-8.027, 4.634, 2.048], [-2.007, 1.158, 4.506], [-4.013, 4.634, 4.506], [-8.027, -2.317, 4.506], [-2.007, 8.11, 4.506], [-4.013, -2.317, 4.506], [-6.02, 1.158, 4.506], [-8.027, 4.634, 4.506], [-8.027, -4.634, 5.325], [-2.007, 5.793, 5.325], [-6.02, -1.158, 5.325], [-8.027, 2.317, 5.325], [-2.007, -1.158, 5.325], [-4.013, 2.317, 5.325], [-6.02, 5.793, 5.325], [-1.998, 5.803, 7.766], [-4.049, 2.33, 7.766], [-8.036, -4.614, 7.778], [-6.02, -1.147, 7.792], [-6.019, 5.769, 7.798], [-7.959, 2.312, 7.821], [-2.03, -1.184, 7.83], [-10.009, 3.468, 8.49], [-2.041, 3.479, 8.544], [-6.024, -3.474, 8.584], [-8.023, -0.02, 8.639], [-4.02, 0.036, 8.631], [-3.994, 6.878, 8.693], [-5.98, 3.489, 8.763], [-3.827, 8.621, 10.71], [-9.864, 3.454, 10.939], [-2.453, 3.63, 10.959], [-6.243, -3.34, 11.047], [-4.262, 5.909, 11.08], [-8.142, -0.381, 11.074], [-3.83, -0.049, 11.114], [-5.268, 3.649, 11.139], [-7.511, 4.547, 11.329], [-4.096, -2.478, 11.905], [-1.813, 8.056, 12.085], [-8.33, -2.574, 12.144], [-0.95, 1.813, 12.152], [-6.15, 1.621, 12.2], [-6.054, -0.806, 12.338], [-3.46, 1.903, 12.557], [-8.232, 2.908, 13.039], [-4.176, 7.193, 13.196], [-3.111, 4.639, 13.138], [-2.109, -0.449, 13.254], [-6.288, -4.553, 13.342], [-5.546, 3.093, 14.156], [-9.134, -1.24, 14.351], [-4.605, -2.296, 14.361], [-5.771, 5.588, 14.416], [-0.992, 2.868, 14.368], [-4.636, 0.26, 14.379], [-1.874, 8.156, 14.496], [-8.067, -6.43, 14.586], [-7.548, 1.786, 15.369], [-3.285, 3.286, 15.364], [-2.242, -1.878, 15.486], [-6.728, -3.314, 15.464], [-6.826, -0.787, 15.413], [-7.73, 4.313, 15.585], [-2.476, 0.838, 15.646], [-3.426, 6.031, 15.633], [-1.134, 4.49, 16.609], [-2.163, 9.696, 16.778], [-5.272, 1.472, 16.502], [-6.29, 6.663, 16.685], [-9.009, 0.253, 16.897], [-8.014, -4.983, 16.874], [-5.152, 4.173, 16.859], [-4.208, -1.019, 16.911], [-2.862, 2.614, 17.811], [-3.854, 7.781, 17.858], [-7.487, 2.572, 17.875], [-6.539, -2.595, 17.853], [-3.068, 5.399, 18.062], [-2.11, 0.196, 18.083], [-7.689, 5.059, 18.044], [-6.673, -0.086, 17.986], [-8.594, -3.768, 18.956], [-9.589, 1.46, 19.062], [-5.215, 2.946, 19.1], [-4.119, -2.374, 19.043], [-8.735, -1.255, 19.2], [-7.677, -6.454, 19.27], [-5.427, 5.676, 19.218], [-4.43, 0.632, 19.182], [-3.15, 4.053, 20.182], [-2.138, -1.131, 20.231], [-7.264, 1.091, 20.246], [-6.165, -4.12, 20.206], [-3.026, 6.828, 20.404], [-1.979, 1.57, 20.376], [-7.1, 3.82, 20.601], [-6.008, -1.345, 20.295]]}}, {"contact_face": "(011)", "contact_strains_percent": [4.6, -4.2], "area_angstrom2": 97.6, "formula": "Ga25Ge98Pd62", "electron_barrier_eV": 0.65, "hole_barrier_eV": -0.0, "interface_energy_J_per_m2": 0.65, "rough_electron_barriers_at_the_semiconductors_upper_and_lower_faces_from_the_field_in_its_middle_eV": [0.5, 0.81], "depth_of_the_deepest_atom_whose_bonding_differs_from_the_bulks_angstrom": 4.0, "k_mesh": [4, 4, 1], "largest_force_eV_per_angstrom": 0.074, "relaxation_settled": true, "thickest_mixed_layer_angstrom": 1.3, "contact_atoms": 87, "contact_atoms_over_3.6_angstrom_from_the_semiconductors": 48, "structure_from_the_learned_potential": {"lattice_angstrom": [[-2.007, 10.427, 0.0], [-8.027, -6.951, 0.0], [1.088, -4.583, 36.086]], "species": ["Pd", "Pd", "Pd", "Pd", "Ga", "Ga", "Ga", "Ga", "Ga", "Ga", "Ga", "Pd", "Pd", "Ga", "Pd", "Pd", "Pd", "Pd", "Pd", "Pd", "Pd", "Pd", "Ge", "Ge", "Pd", "Pd", "Ge", "Ge", "Ge", "Pd", "Ge", "Ge", "Ge", "Ge", "Ge", "Ge", "Ge", "Ge", "Ge", "Ge", "Ge", "Ge", "Ge", "Ge", "Ge", "Ge", "Ge", "Ge", "Ge", "Ge", "Ge", "Ge", "Ge", "Ge", "Ge", "Ge", "Ge", "Ge", "Ge", "Ge", "Ge", "Ge", "Ge", "Ge", "Ge", "Ge", "Ge", "Ge", "Ge", "Ge", "Ge", "Ge", "Ge", "Ge", "Ge", "Ge", "Ge", "Ge", "Ge", "Ge", "Ge", "Ge", "Ge", "Ge", "Ge", "Ge", "Ge", "Ge", "Ge", "Ge", "Ge", "Ge", "Ge", "Ge", "Ge", "Ge", "Ge", "Ge", "Ge", "Ge", "Ge", "Ge", "Ge", "Ge", "Ge", "Ge", "Ge", "Ge", "Ge", "Ge", "Ge", "Ge", "Ge", "Ge", "Ge", "Ge", "Pd", "Pd", "Ge", "Ge", "Ge", "Ga", "Ge", "Ge", "Pd", "Ge", "Ge", "Pd", "Pd", "Pd", "Pd", "Pd", "Pd", "Pd", "Pd", "Pd", "Pd", "Pd", "Pd", "Pd", "Pd", "Ga", "Ga", "Ga", "Ga", "Ga", "Ga", "Ga", "Ga", "Pd", "Pd", "Pd", "Pd", "Pd", "Pd", "Pd", "Pd", "Pd", "Pd", "Pd", "Pd", "Pd", "Pd", "Pd", "Pd", "Ga", "Ga", "Ga", "Ga", "Ga", "Ga", "Ga", "Ga", "Pd", "Pd", "Pd", "Pd", "Pd", "Pd", "Pd", "Pd", "Pd", "Pd", "Pd", "Pd"], "cartesian_positions_angstrom": [[-1.661, 0.337, -14.9], [-3.993, 4.446, -14.842], [-5.776, -3.233, -14.85], [-8.07, 0.816, -14.763], [-1.945, 5.927, -14.799], [-5.938, 2.293, -14.656], [-3.377, -1.578, -14.647], [-7.551, -5.082, -14.681], [-2.576, 2.484, -13.877], [-6.607, -1.096, -13.744], [-2.029, 9.088, -13.701], [-8.532, -2.766, -13.66], [-4.243, 0.625, -13.606], [-6.249, 5.628, -13.5], [-7.881, 3.43, -13.445], [-4.074, 6.943, -13.389], [-5.158, 3.505, -12.524], [-4.58, -2.245, -12.459], [-1.448, 6.778, -12.36], [-6.638, -4.598, -12.351], [-2.118, -0.68, -12.242], [-6.593, 0.924, -12.177], [-2.94, 4.705, -12.226], [-0.634, 1.288, -11.435], [-2.986, 2.038, -11.44], [-9.505, 2.626, -11.167], [-4.452, -0.064, -11.172], [-3.402, 7.732, -11.084], [-7.055, 3.062, -11.022], [-0.925, 3.842, -11.007], [-6.346, -2.736, -10.817], [-7.764, -0.677, -10.712], [-1.975, 3.453, -8.803], [-10.0, 3.446, -8.795], [-3.974, 6.992, -8.732], [-6.102, 3.494, -8.709], [-4.058, 0.024, -8.684], [-6.012, -3.454, -8.506], [-8.037, -0.041, -8.402], [-4.0, 4.627, -7.924], [-1.991, 1.15, -7.871], [-3.975, -2.295, -7.808], [-2.022, 8.141, -7.77], [-8.067, 4.627, -7.788], [-6.025, 1.195, -7.772], [-8.066, -2.375, -7.703], [-8.027, -2.317, -5.325], [-2.007, 8.11, -5.325], [-6.02, 1.158, -5.325], [-8.027, 4.634, -5.325], [-2.007, 1.158, -5.325], [-4.013, 4.634, -5.325], [-4.013, -2.317, -5.325], [-6.02, -1.158, -4.506], [-8.027, 2.317, -4.506], [-4.013, 2.317, -4.506], [-6.02, 5.793, -4.506], [-8.027, -4.634, -4.506], [-2.007, 5.793, -4.506], [-2.007, -1.158, -4.506], [-6.02, -1.158, -2.048], [-8.027, 2.317, -2.048], [-4.013, 2.317, -2.048], [-6.02, 5.793, -2.048], [-8.027, -4.634, -2.048], [-2.007, 5.793, -2.048], [-2.007, -1.158, -2.048], [-4.013, 0.0, -1.229], [-6.02, 3.476, -1.229], [-2.007, 3.476, -1.229], [-4.013, 6.951, -1.229], [-6.02, -3.476, -1.229], [-8.027, 0.0, -1.229], [-2.007, 10.427, -1.229], [-4.013, 0.0, 1.229], [-6.02, 3.476, 1.229], [-2.007, 3.476, 1.229], [-4.013, 6.951, 1.229], [-6.02, -3.476, 1.229], [-8.027, 0.0, 1.229], [0.0, 0.0, 1.229], [-2.007, 1.158, 2.048], [-4.013, 4.634, 2.048], [-8.027, -2.317, 2.048], [-2.007, 8.11, 2.048], [-4.013, -2.317, 2.048], [-6.02, 1.158, 2.048], [-8.027, 4.634, 2.048], [-2.007, 1.158, 4.506], [-4.013, 4.634, 4.506], [-8.027, -2.317, 4.506], [-2.007, 8.11, 4.506], [-4.013, -2.317, 4.506], [-6.02, 1.158, 4.506], [-8.027, 4.634, 4.506], [-8.027, -4.634, 5.325], [-2.007, 5.793, 5.325], [-6.02, -1.158, 5.325], [-8.027, 2.317, 5.325], [-2.007, -1.158, 5.325], [-4.013, 2.317, 5.325], [-6.02, 5.793, 5.325], [-8.031, 2.294, 7.728], [-8.012, -4.617, 7.79], [-2.047, 5.81, 7.829], [-4.063, 2.294, 7.754], [-2.053, -1.166, 7.813], [-6.098, 5.799, 7.889], [-5.985, -1.17, 7.82], [-2.06, 3.454, 8.505], [-10.035, 3.454, 8.48], [-4.002, 0.051, 8.784], [-6.066, 3.436, 8.624], [-8.0, 0.004, 8.567], [-4.034, 6.979, 8.78], [-6.166, -3.395, 8.902], [-6.194, 6.531, 10.409], [-5.267, 2.261, 10.639], [-7.116, 0.489, 10.827], [-9.956, 3.149, 10.879], [-2.58, 3.435, 10.894], [-7.553, -3.333, 11.264], [-3.398, 6.968, 11.29], [-3.431, 0.362, 11.336], [-9.247, 0.984, 11.878], [-6.8, 4.034, 11.576], [-4.893, -1.88, 11.725], [-4.481, 4.779, 11.768], [-1.062, 1.702, 11.791], [-1.838, 5.081, 12.555], [-3.615, 9.503, 12.569], [-7.147, -1.271, 12.601], [-5.673, -4.279, 12.734], [-6.358, 1.395, 12.998], [-8.841, 3.621, 12.964], [-3.634, 2.352, 12.979], [-5.152, 7.265, 13.035], [-4.11, -0.365, 13.826], [-2.551, 7.21, 14.188], [-8.048, -3.732, 13.996], [-6.209, 3.878, 14.064], [-4.057, 5.104, 14.243], [-1.629, 1.224, 14.219], [-8.396, 1.46, 14.312], [-5.627, -2.331, 14.396], [-8.864, -1.581, 15.066], [-4.941, 1.822, 15.16], [-8.381, 4.976, 15.13], [-4.479, 8.524, 15.165], [-6.201, 6.305, 15.435], [-2.276, 9.825, 15.314], [-6.624, -0.14, 15.362], [-2.546, 3.434, 15.346], [-3.512, 6.153, 16.506], [-7.492, 2.707, 16.311], [-6.902, -2.853, 16.453], [-2.906, 0.645, 16.309], [-4.48, -1.567, 16.668], [-8.466, -5.065, 16.581], [-9.091, 0.465, 16.635], [-5.047, 3.906, 16.632], [-1.316, 4.644, 17.618], [-5.331, 1.171, 17.641], [-3.698, 8.726, 17.58], [-7.684, 5.207, 17.607], [-9.561, 3.132, 17.746], [-5.596, 6.63, 17.852], [-7.012, -0.717, 17.834], [-3.017, 2.756, 17.801], [-2.235, 6.782, 18.763], [-6.242, 3.336, 18.793], [-7.708, -4.012, 18.808], [-3.691, -0.486, 18.813], [-5.62, -2.602, 19.02], [-1.581, 0.904, 18.904], [-7.906, 1.437, 18.955], [-3.937, 4.892, 18.989], [-4.826, 7.732, 19.954], [-8.798, 4.186, 19.922], [-8.124, -1.362, 20.021], [-4.162, 2.144, 20.026], [-5.737, -0.056, 20.281], [-1.78, 3.453, 20.231], [-2.384, 8.941, 20.055], [-6.392, 5.465, 20.198]]}, "structure_relaxed_in_r2scan": {"lattice_angstrom": [[-2.007, 10.427, 0.0], [-8.027, -6.951, 0.0], [1.109, -4.581, 36.071]], "species": ["Pd", "Pd", "Pd", "Pd", "Ga", "Ga", "Ga", "Ga", "Ga", "Ga", "Ga", "Pd", "Pd", "Ga", "Pd", "Pd", "Pd", "Pd", "Pd", "Pd", "Pd", "Pd", "Ge", "Ge", "Pd", "Pd", "Ge", "Ge", "Ge", "Pd", "Ge", "Ge", "Ge", "Ge", "Ge", "Ge", "Ge", "Ge", "Ge", "Ge", "Ge", "Ge", "Ge", "Ge", "Ge", "Ge", "Ge", "Ge", "Ge", "Ge", "Ge", "Ge", "Ge", "Ge", "Ge", "Ge", "Ge", "Ge", "Ge", "Ge", "Ge", "Ge", "Ge", "Ge", "Ge", "Ge", "Ge", "Ge", "Ge", "Ge", "Ge", "Ge", "Ge", "Ge", "Ge", "Ge", "Ge", "Ge", "Ge", "Ge", "Ge", "Ge", "Ge", "Ge", "Ge", "Ge", "Ge", "Ge", "Ge", "Ge", "Ge", "Ge", "Ge", "Ge", "Ge", "Ge", "Ge", "Ge", "Ge", "Ge", "Ge", "Ge", "Ge", "Ge", "Ge", "Ge", "Ge", "Ge", "Ge", "Ge", "Ge", "Ge", "Ge", "Ge", "Ge", "Ge", "Pd", "Pd", "Ge", "Ge", "Ge", "Ga", "Ge", "Ge", "Pd", "Ge", "Ge", "Pd", "Pd", "Pd", "Pd", "Pd", "Pd", "Pd", "Pd", "Pd", "Pd", "Pd", "Pd", "Pd", "Pd", "Ga", "Ga", "Ga", "Ga", "Ga", "Ga", "Ga", "Ga", "Pd", "Pd", "Pd", "Pd", "Pd", "Pd", "Pd", "Pd", "Pd", "Pd", "Pd", "Pd", "Pd", "Pd", "Pd", "Pd", "Ga", "Ga", "Ga", "Ga", "Ga", "Ga", "Ga", "Ga", "Pd", "Pd", "Pd", "Pd", "Pd", "Pd", "Pd", "Pd", "Pd", "Pd", "Pd", "Pd"], "cartesian_positions_angstrom": [[-1.67, 0.329, -14.873], [-4.008, 4.468, -14.843], [-5.815, -3.224, -14.873], [-8.066, 0.834, -14.769], [-1.962, 5.937, -14.81], [-5.958, 2.285, -14.639], [-3.367, -1.584, -14.645], [-7.548, -5.078, -14.685], [-2.632, 2.483, -13.907], [-6.643, -1.095, -13.755], [-2.001, 9.119, -13.7], [-8.556, -2.744, -13.672], [-4.261, 0.594, -13.59], [-6.256, 5.638, -13.54], [-7.867, 3.458, -13.41], [-4.087, 6.919, -13.356], [-5.146, 3.528, -12.505], [-4.605, -2.244, -12.497], [-1.407, 6.798, -12.38], [-6.622, -4.516, -12.375], [-2.13, -0.742, -12.195], [-6.599, 0.954, -12.175], [-2.898, 4.695, -12.254], [-0.605, 1.289, -11.559], [-2.96, 2.001, -11.477], [-9.514, 2.621, -11.134], [-4.5, -0.08, -11.152], [-3.367, 7.669, -11.063], [-7.055, 3.047, -10.972], [-0.922, 3.845, -11.007], [-6.322, -2.678, -10.785], [-7.766, -0.64, -10.672], [-1.96, 3.448, -8.79], [-9.979, 3.421, -8.768], [-3.984, 6.979, -8.708], [-6.101, 3.489, -8.675], [-4.059, 0.024, -8.671], [-6.012, -3.448, -8.492], [-8.044, -0.048, -8.369], [-3.987, 4.61, -7.924], [-1.971, 1.14, -7.883], [-3.975, -2.291, -7.804], [-2.026, 8.123, -7.76], [-8.066, 4.629, -7.783], [-6.03, 1.184, -7.767], [-8.066, -2.382, -7.694], [-8.027, -2.317, -5.325], [-2.007, 8.11, -5.325], [-6.02, 1.158, -5.325], [-8.027, 4.634, -5.325], [-2.007, 1.158, -5.325], [-4.013, 4.634, -5.325], [-4.013, -2.317, -5.325], [-6.02, -1.158, -4.506], [-8.027, 2.317, -4.506], [-4.013, 2.317, -4.506], [-6.02, 5.793, -4.506], [-8.027, -4.634, -4.506], [-2.007, 5.793, -4.506], [-2.007, -1.158, -4.506], [-6.02, -1.158, -2.048], [-8.027, 2.317, -2.048], [-4.013, 2.317, -2.048], [-6.02, 5.793, -2.048], [-8.027, -4.634, -2.048], [-2.007, 5.793, -2.048], [-2.007, -1.158, -2.048], [-4.013, 0.0, -1.229], [-6.02, 3.476, -1.229], [-2.007, 3.476, -1.229], [-4.013, 6.951, -1.229], [-6.02, -3.476, -1.229], [-8.027, 0.0, -1.229], [-2.007, 10.427, -1.229], [-4.013, 0.0, 1.229], [-6.02, 3.476, 1.229], [-2.007, 3.476, 1.229], [-4.013, 6.951, 1.229], [-6.02, -3.476, 1.229], [-8.027, 0.0, 1.229], [0.0, 0.0, 1.229], [-2.007, 1.158, 2.048], [-4.013, 4.634, 2.048], [-8.027, -2.317, 2.048], [-2.007, 8.11, 2.048], [-4.013, -2.317, 2.048], [-6.02, 1.158, 2.048], [-8.027, 4.634, 2.048], [-2.007, 1.158, 4.506], [-4.013, 4.634, 4.506], [-8.027, -2.317, 4.506], [-2.007, 8.11, 4.506], [-4.013, -2.317, 4.506], [-6.02, 1.158, 4.506], [-8.027, 4.634, 4.506], [-8.027, -4.634, 5.325], [-2.007, 5.793, 5.325], [-6.02, -1.158, 5.325], [-8.027, 2.317, 5.325], [-2.007, -1.158, 5.325], [-4.013, 2.317, 5.325], [-6.02, 5.793, 5.325], [-8.045, 2.291, 7.726], [-8.024, -4.623, 7.774], [-2.033, 5.805, 7.815], [-4.066, 2.279, 7.764], [-2.045, -1.176, 7.819], [-6.08, 5.783, 7.908], [-5.992, -1.191, 7.822], [-2.055, 3.451, 8.49], [-10.034, 3.462, 8.468], [-4.004, 0.016, 8.77], [-6.082, 3.423, 8.612], [-7.999, 0.001, 8.543], [-3.975, 6.982, 8.798], [-6.214, -3.409, 8.912], [-6.175, 6.545, 10.336], [-5.233, 2.249, 10.627], [-7.145, 0.458, 10.801], [-9.941, 3.242, 10.871], [-2.731, 3.413, 10.835], [-7.511, -3.327, 11.263], [-3.341, 6.929, 11.304], [-3.428, 0.412, 11.35], [-9.248, 1.051, 11.872], [-6.863, 3.932, 11.561], [-4.903, -1.864, 11.668], [-4.549, 4.795, 11.765], [-1.125, 1.775, 11.783], [-1.86, 4.971, 12.542], [-3.595, 9.552, 12.596], [-7.184, -1.259, 12.621], [-5.615, -4.292, 12.685], [-6.35, 1.391, 12.966], [-8.915, 3.684, 13.011], [-3.65, 2.403, 13.038], [-5.146, 7.304, 12.995], [-4.101, -0.354, 13.792], [-2.535, 7.168, 14.142], [-7.99, -3.775, 13.968], [-6.223, 3.871, 14.046], [-4.091, 5.089, 14.248], [-1.618, 1.255, 14.226], [-8.388, 1.483, 14.316], [-5.598, -2.328, 14.371], [-8.832, -1.587, 15.031], [-4.96, 1.806, 15.16], [-8.348, 4.968, 15.151], [-4.458, 8.499, 15.145], [-6.195, 6.303, 15.424], [-2.3, 9.806, 15.315], [-6.609, -0.139, 15.338], [-2.486, 3.474, 15.336], [-3.507, 6.163, 16.478], [-7.504, 2.729, 16.318], [-6.903, -2.828, 16.422], [-2.899, 0.666, 16.283], [-4.445, -1.572, 16.646], [-8.432, -5.072, 16.581], [-9.072, 0.448, 16.604], [-5.013, 3.886, 16.614], [-1.306, 4.636, 17.614], [-5.323, 1.161, 17.635], [-3.681, 8.717, 17.576], [-7.665, 5.231, 17.608], [-9.58, 3.13, 17.745], [-5.58, 6.615, 17.844], [-6.994, -0.706, 17.824], [-2.987, 2.763, 17.8], [-2.232, 6.766, 18.744], [-6.245, 3.334, 18.757], [-7.691, -4.006, 18.798], [-3.673, -0.484, 18.792], [-5.616, -2.604, 18.992], [-1.589, 0.897, 18.889], [-7.89, 1.444, 18.928], [-3.909, 4.905, 18.982], [-4.838, 7.74, 19.953], [-8.803, 4.197, 19.9], [-8.117, -1.338, 20.012], [-4.176, 2.173, 20.011], [-5.707, -0.077, 20.271], [-1.753, 3.45, 20.243], [-2.351, 8.905, 20.052], [-6.372, 5.446, 20.191]]}}, {"contact_face": "(001)", "contact_strains_percent": [5.5, -5.8], "area_angstrom2": 111.6, "formula": "Ga30Ge120Pd71", "electron_barrier_eV": 0.68, "hole_barrier_eV": -0.03, "interface_energy_J_per_m2": 0.75, "rough_electron_barriers_at_the_semiconductors_upper_and_lower_faces_from_the_field_in_its_middle_eV": [0.62, 0.74], "k_mesh": [4, 2, 1], "largest_force_eV_per_angstrom": 0.073, "relaxation_settled": true, "thickest_mixed_layer_angstrom": 2.3, "contact_atoms": 101, "contact_atoms_over_3.6_angstrom_from_the_semiconductors": 52, "structure_from_the_learned_potential": {"lattice_angstrom": [[0.0, 6.951, 0.0], [-16.053, 0.0, 0.0], [-1.853, -3.053, 37.28]], "species": ["Ga", "Ga", "Ga", "Ga", "Ga", "Pd", "Pd", "Pd", "Pd", "Pd", "Pd", "Pd", "Pd", "Pd", "Ga", "Ga", "Pd", "Ga", "Ga", "Ga", "Pd", "Pd", "Pd", "Pd", "Ge", "Ge", "Ge", "Pd", "Ge", "Ge", "Pd", "Ge", "Pd", "Ge", "Pd", "Ge", "Ge", "Pd", "Pd", "Pd", "Ge", "Ge", "Ge", "Ge", "Ge", "Ge", "Ge", "Ge", "Ge", "Ge", "Ge", "Ge", "Ge", "Ge", "Ge", "Ge", "Ge", "Ge", "Ge", "Ge", "Ge", "Ge", "Ge", "Ge", "Ge", "Ge", "Ge", "Ge", "Ge", "Ge", "Ge", "Ge", "Ge", "Ge", "Ge", "Ge", "Ge", "Ge", "Ge", "Ge", "Ge", "Ge", "Ge", "Ge", "Ge", "Ge", "Ge", "Ge", "Ge", "Ge", "Ge", "Ge", "Ge", "Ge", "Ge", "Ge", "Ge", "Ge", "Ge", "Ge", "Ge", "Ge", "Ge", "Ge", "Ge", "Ge", "Ge", "Ge", "Ge", "Ge", "Ge", "Ge", "Ge", "Ge", "Ge", "Ge", "Ge", "Ge", "Ge", "Ge", "Ge", "Ge", "Ge", "Ge", "Ge", "Ge", "Ge", "Ge", "Ge", "Ge", "Ge", "Ge", "Ge", "Ge", "Ge", "Ge", "Ge", "Ge", "Ge", "Ge", "Ge", "Ge", "Ge", "Ge", "Pd", "Ge", "Ge", "Pd", "Ge", "Ge", "Ge", "Ge", "Pd", "Pd", "Pd", "Ge", "Pd", "Pd", "Pd", "Pd", "Pd", "Ga", "Ga", "Ga", "Ga", "Ga", "Pd", "Pd", "Pd", "Pd", "Pd", "Pd", "Pd", "Pd", "Pd", "Pd", "Ga", "Ga", "Ga", "Ga", "Ga", "Pd", "Pd", "Pd", "Pd", "Pd", "Pd", "Pd", "Pd", "Pd", "Pd", "Ga", "Ga", "Ga", "Ga", "Ga", "Pd", "Pd", "Pd", "Pd", "Pd", "Pd", "Pd", "Pd", "Pd", "Pd", "Ga", "Ga", "Ga", "Ga", "Ga", "Pd", "Pd", "Pd", "Pd", "Pd", "Pd", "Pd", "Pd", "Pd", "Pd"], "cartesian_positions_angstrom": [[-10.306, 4.368, -15.056], [-13.531, 1.4, -15.098], [-7.14, 0.232, -15.073], [-3.888, 2.87, -15.101], [-0.686, 5.573, -15.007], [-2.185, 0.664, -14.792], [-5.388, 4.905, -14.667], [-8.652, 2.234, -14.547], [-14.901, 3.375, -14.518], [-11.82, 6.345, -14.519], [-5.973, 2.184, -13.689], [-9.16, 6.408, -13.585], [-2.752, 4.804, -13.612], [-15.686, 0.475, -13.561], [-1.155, 2.58, -13.571], [-4.215, 6.951, -13.557], [-12.048, 3.649, -13.383], [-13.885, 5.495, -13.306], [-10.734, 1.402, -13.291], [-7.774, 4.163, -13.14], [-6.578, 6.527, -12.671], [-13.236, 1.105, -12.555], [-0.167, 4.738, -12.474], [-3.456, 2.279, -12.496], [-4.989, 4.294, -12.25], [-10.666, 5.258, -11.982], [-15.364, 2.335, -11.718], [-9.652, 2.935, -11.431], [-8.299, 0.848, -11.294], [-0.521, 6.757, -11.164], [-13.811, 4.1, -11.077], [-5.204, 1.019, -11.137], [-3.087, 6.593, -11.094], [-2.277, 4.255, -11.094], [-6.718, 2.929, -11.022], [-12.573, 6.33, -10.877], [-12.003, 2.466, -10.919], [-8.406, 5.364, -10.821], [-1.514, 1.97, -10.502], [-5.564, 5.524, -10.223], [-9.983, 3.476, -8.869], [-15.977, 0.036, -8.705], [-8.038, 6.91, -8.706], [-13.979, 3.574, -8.674], [-3.911, 6.918, -8.663], [-6.099, 3.433, -8.666], [-12.02, 0.014, -8.552], [-1.979, 3.554, -8.546], [-9.985, 1.2, -7.823], [-5.992, 1.105, -7.823], [-8.059, 4.615, -7.802], [-1.929, 1.183, -7.806], [-11.951, 4.629, -7.776], [-4.06, 4.605, -7.8], [-14.013, 1.237, -7.806], [-15.998, 4.688, -7.786], [-6.02, 1.158, -5.325], [-8.027, 4.634, -5.325], [-2.007, 1.158, -5.325], [-4.013, 4.634, -5.325], [-14.047, 1.158, -5.325], [0.0, 4.634, -5.325], [-10.033, 1.158, -5.325], [-12.04, 4.634, -5.325], [-4.013, 2.317, -4.506], [-6.02, 5.793, -4.506], [0.0, 2.317, -4.506], [-2.007, 5.793, -4.506], [-12.04, 2.317, -4.506], [-14.047, 5.793, -4.506], [-8.027, 2.317, -4.506], [-10.033, 5.793, -4.506], [-4.013, 2.317, -2.048], [-6.02, 5.793, -2.048], [0.0, 2.317, -2.048], [-2.007, 5.793, -2.048], [-12.04, 2.317, -2.048], [-14.047, 5.793, -2.048], [-8.027, 2.317, -2.048], [-10.033, 5.793, -2.048], [-2.007, 3.476, -1.229], [-4.013, 6.951, -1.229], [-14.047, 3.476, -1.229], [0.0, 6.951, -1.229], [-10.033, 3.476, -1.229], [-12.04, 6.951, -1.229], [-6.02, 3.476, -1.229], [-8.027, 6.951, -1.229], [-2.007, 3.476, 1.229], [-4.013, 6.951, 1.229], [-14.047, 3.476, 1.229], [0.0, 6.951, 1.229], [-10.033, 3.476, 1.229], [-12.04, 6.951, 1.229], [-6.02, 3.476, 1.229], [-8.027, 6.951, 1.229], [0.0, 4.634, 2.048], [-2.007, 1.158, 2.048], [-12.04, 4.634, 2.048], [-14.047, 1.158, 2.048], [-8.027, 4.634, 2.048], [-10.033, 1.158, 2.048], [-4.013, 4.634, 2.048], [-6.02, 1.158, 2.048], [0.0, 4.634, 4.506], [-2.007, 1.158, 4.506], [-12.04, 4.634, 4.506], [-14.047, 1.158, 4.506], [-8.027, 4.634, 4.506], [-10.033, 1.158, 4.506], [-4.013, 4.634, 4.506], [-6.02, 1.158, 4.506], [-14.047, 5.793, 5.325], [0.0, 2.317, 5.325], [-10.033, 5.793, 5.325], [-12.04, 2.317, 5.325], [-6.02, 5.793, 5.325], [-8.027, 2.317, 5.325], [-2.007, 5.793, 5.325], [-4.013, 2.317, 5.325], [-0.011, 2.33, 7.724], [-5.992, 5.799, 7.765], [-12.044, 2.289, 7.775], [-8.048, 2.354, 7.791], [-4.012, 2.32, 7.802], [-14.014, 5.771, 7.819], [-2.015, 5.781, 7.814], [-10.05, 5.773, 7.868], [-16.041, 0.012, 8.529], [-7.986, 0.031, 8.582], [-6.021, 3.48, 8.633], [-14.075, 3.413, 8.65], [-1.991, 3.462, 8.644], [-4.01, 0.01, 8.663], [-10.06, 3.428, 8.747], [-12.052, 0.015, 8.812], [-7.103, -0.026, 10.893], [-15.788, 0.154, 10.96], [-14.971, 2.97, 11.002], [-11.983, 5.094, 11.047], [-5.848, 3.246, 11.126], [-11.989, 1.412, 11.124], [-4.588, 0.118, 11.098], [-1.502, 3.523, 11.105], [-10.24, 3.231, 11.201], [-8.176, 4.652, 11.493], [-14.688, 5.187, 12.01], [-3.703, 2.338, 11.967], [-7.867, 2.012, 12.242], [-3.816, 4.89, 12.225], [-1.483, 1.117, 12.391], [-10.59, 6.698, 12.447], [-14.041, 1.311, 12.535], [-1.297, 5.451, 12.653], [-8.186, 6.495, 13.154], [-11.468, 3.794, 13.441], [-6.483, 4.249, 13.45], [-12.945, 5.817, 13.594], [-0.136, 2.973, 13.617], [-3.496, 0.138, 13.638], [-9.87, 1.86, 13.722], [-5.852, 6.688, 14.426], [-12.248, 1.179, 14.525], [-15.388, 5.379, 14.516], [-8.783, 4.113, 14.583], [-2.541, 2.576, 14.543], [-4.024, 4.591, 14.696], [-13.626, 3.286, 14.772], [-7.284, 1.838, 14.756], [-0.869, 0.473, 14.766], [-10.486, 6.028, 14.854], [-4.625, 1.758, 15.713], [-14.268, 0.373, 15.756], [-1.396, 4.568, 15.722], [-10.992, 3.201, 15.899], [-7.821, 6.022, 15.927], [-6.072, 3.809, 16.063], [-15.716, 2.414, 16.126], [-9.314, 1.081, 16.179], [-2.874, 6.581, 16.113], [-12.537, 5.223, 16.245], [-11.701, 0.588, 16.979], [-8.434, 3.382, 17.001], [-2.038, 1.957, 16.966], [-14.912, 4.722, 16.939], [-5.233, 6.142, 16.912], [-10.089, 5.454, 17.619], [-6.842, 1.279, 17.534], [-0.42, 6.839, 17.528], [-13.291, 2.679, 17.583], [-3.631, 4.05, 17.468], [-14.127, 0.361, 18.391], [-10.95, 3.149, 18.468], [-4.456, 1.728, 18.326], [-1.269, 4.505, 18.344], [-7.705, 5.912, 18.442], [-12.643, 5.266, 18.773], [-9.436, 1.114, 18.72], [-2.956, 6.632, 18.663], [-15.835, 2.465, 18.715], [-6.178, 3.877, 18.628], [-12.078, 1.164, 19.722], [-8.871, 3.938, 19.721], [-2.423, 2.561, 19.705], [-15.275, 5.334, 19.679], [-5.613, 6.718, 19.665], [-10.59, 6.101, 20.117], [-7.354, 1.923, 19.984], [-0.916, 0.51, 20.072], [-13.805, 3.284, 20.1], [-4.108, 4.664, 19.934], [-14.613, 0.947, 20.943], [-11.431, 3.763, 20.926], [-4.997, 2.349, 20.832], [-1.744, 5.121, 20.884], [-8.213, 6.578, 20.853], [-13.008, 5.869, 21.532], [-9.776, 1.711, 21.578], [-3.336, 0.3, 21.377], [-0.18, 2.996, 21.507], [-6.611, 4.466, 21.346]]}, "structure_relaxed_in_r2scan": {"lattice_angstrom": [[0.0, 6.951, 0.0], [-16.053, 0.0, 0.0], [-1.877, -2.947, 37.3]], "species": ["Ga", "Ga", "Ga", "Ga", "Ga", "Pd", "Pd", "Pd", "Pd", "Pd", "Pd", "Pd", "Pd", "Pd", "Ga", "Ga", "Pd", "Ga", "Ga", "Ga", "Pd", "Pd", "Pd", "Pd", "Ge", "Ge", "Ge", "Pd", "Ge", "Ge", "Pd", "Ge", "Pd", "Ge", "Pd", "Ge", "Ge", "Pd", "Pd", "Pd", "Ge", "Ge", "Ge", "Ge", "Ge", "Ge", "Ge", "Ge", "Ge", "Ge", "Ge", "Ge", "Ge", "Ge", "Ge", "Ge", "Ge", "Ge", "Ge", "Ge", "Ge", "Ge", "Ge", "Ge", "Ge", "Ge", "Ge", "Ge", "Ge", "Ge", "Ge", "Ge", "Ge", "Ge", "Ge", "Ge", "Ge", "Ge", "Ge", "Ge", "Ge", "Ge", "Ge", "Ge", "Ge", "Ge", "Ge", "Ge", "Ge", "Ge", "Ge", "Ge", "Ge", "Ge", "Ge", "Ge", "Ge", "Ge", "Ge", "Ge", "Ge", "Ge", "Ge", "Ge", "Ge", "Ge", "Ge", "Ge", "Ge", "Ge", "Ge", "Ge", "Ge", "Ge", "Ge", "Ge", "Ge", "Ge", "Ge", "Ge", "Ge", "Ge", "Ge", "Ge", "Ge", "Ge", "Ge", "Ge", "Ge", "Ge", "Ge", "Ge", "Ge", "Ge", "Ge", "Ge", "Ge", "Ge", "Ge", "Ge", "Ge", "Ge", "Ge", "Ge", "Pd", "Ge", "Ge", "Pd", "Ge", "Ge", "Ge", "Ge", "Pd", "Pd", "Pd", "Ge", "Pd", "Pd", "Pd", "Pd", "Pd", "Ga", "Ga", "Ga", "Ga", "Ga", "Pd", "Pd", "Pd", "Pd", "Pd", "Pd", "Pd", "Pd", "Pd", "Pd", "Ga", "Ga", "Ga", "Ga", "Ga", "Pd", "Pd", "Pd", "Pd", "Pd", "Pd", "Pd", "Pd", "Pd", "Pd", "Ga", "Ga", "Ga", "Ga", "Ga", "Pd", "Pd", "Pd", "Pd", "Pd", "Pd", "Pd", "Pd", "Pd", "Pd", "Ga", "Ga", "Ga", "Ga", "Ga", "Pd", "Pd", "Pd", "Pd", "Pd", "Pd", "Pd", "Pd", "Pd", "Pd"], "cartesian_positions_angstrom": [[-10.325, 4.354, -15.045], [-13.559, 1.315, -15.113], [-7.179, 0.231, -15.068], [-3.919, 2.846, -15.136], [-0.717, 5.575, -14.997], [-2.199, 0.664, -14.8], [-5.359, 4.873, -14.697], [-8.667, 2.225, -14.548], [-14.83, 3.301, -14.448], [-11.829, 6.315, -14.524], [-6.022, 2.193, -13.71], [-9.184, 6.419, -13.555], [-2.745, 4.784, -13.64], [-15.721, 0.44, -13.522], [-1.127, 2.572, -13.531], [-4.213, 6.913, -13.53], [-12.018, 3.678, -13.307], [-13.896, 5.5, -13.283], [-10.709, 1.41, -13.23], [-7.798, 4.164, -13.132], [-6.572, 6.51, -12.693], [-13.198, 1.094, -12.585], [-0.169, 4.719, -12.431], [-3.486, 2.255, -12.61], [-4.984, 4.251, -12.269], [-10.633, 5.308, -11.875], [-15.197, 2.364, -11.782], [-9.68, 3.013, -11.335], [-8.321, 0.898, -11.278], [-0.547, 6.818, -11.11], [-13.786, 4.19, -11.051], [-5.267, 1.063, -11.171], [-3.095, 6.846, -10.988], [-2.379, 4.51, -11.08], [-6.76, 2.971, -11.035], [-12.527, 6.406, -10.826], [-12.03, 2.482, -10.872], [-8.341, 5.429, -10.798], [-1.404, 2.255, -10.788], [-5.483, 5.506, -10.258], [-9.995, 3.466, -8.793], [-15.982, 0.03, -8.671], [-8.046, 6.917, -8.68], [-13.975, 3.567, -8.652], [-3.96, 6.918, -8.59], [-6.084, 3.45, -8.674], [-12.045, 0.025, -8.497], [-1.971, 3.515, -8.62], [-10.0, 1.173, -7.805], [-6.013, 1.124, -7.811], [-8.043, 4.615, -7.796], [-1.952, 1.163, -7.809], [-11.966, 4.626, -7.764], [-4.036, 4.578, -7.799], [-14.032, 1.241, -7.788], [-16.014, 4.667, -7.802], [-6.02, 1.158, -5.325], [-8.027, 4.634, -5.325], [-2.007, 1.158, -5.325], [-4.013, 4.634, -5.325], [-14.047, 1.158, -5.325], [0.0, 4.634, -5.325], [-10.033, 1.158, -5.325], [-12.04, 4.634, -5.325], [-4.013, 2.317, -4.506], [-6.02, 5.793, -4.506], [0.0, 2.317, -4.506], [-2.007, 5.793, -4.506], [-12.04, 2.317, -4.506], [-14.047, 5.793, -4.506], [-8.027, 2.317, -4.506], [-10.033, 5.793, -4.506], [-4.013, 2.317, -2.048], [-6.02, 5.793, -2.048], [0.0, 2.317, -2.048], [-2.007, 5.793, -2.048], [-12.04, 2.317, -2.048], [-14.047, 5.793, -2.048], [-8.027, 2.317, -2.048], [-10.033, 5.793, -2.048], [-2.007, 3.476, -1.229], [-4.013, 6.951, -1.229], [-14.047, 3.476, -1.229], [0.0, 6.951, -1.229], [-10.033, 3.476, -1.229], [-12.04, 6.951, -1.229], [-6.02, 3.476, -1.229], [-8.027, 6.951, -1.229], [-2.007, 3.476, 1.229], [-4.013, 6.951, 1.229], [-14.047, 3.476, 1.229], [0.0, 6.951, 1.229], [-10.033, 3.476, 1.229], [-12.04, 6.951, 1.229], [-6.02, 3.476, 1.229], [-8.027, 6.951, 1.229], [0.0, 4.634, 2.048], [-2.007, 1.158, 2.048], [-12.04, 4.634, 2.048], [-14.047, 1.158, 2.048], [-8.027, 4.634, 2.048], [-10.033, 1.158, 2.048], [-4.013, 4.634, 2.048], [-6.02, 1.158, 2.048], [0.0, 4.634, 4.506], [-2.007, 1.158, 4.506], [-12.04, 4.634, 4.506], [-14.047, 1.158, 4.506], [-8.027, 4.634, 4.506], [-10.033, 1.158, 4.506], [-4.013, 4.634, 4.506], [-6.02, 1.158, 4.506], [-14.047, 5.793, 5.325], [0.0, 2.317, 5.325], [-10.033, 5.793, 5.325], [-12.04, 2.317, 5.325], [-6.02, 5.793, 5.325], [-8.027, 2.317, 5.325], [-2.007, 5.793, 5.325], [-4.013, 2.317, 5.325], [0.021, 2.289, 7.752], [-5.966, 5.812, 7.778], [-12.012, 2.316, 7.76], [-8.0, 2.353, 7.8], [-4.008, 2.323, 7.799], [-14.019, 5.733, 7.814], [-2.034, 5.778, 7.766], [-10.001, 5.763, 7.823], [-16.069, -0.066, 8.523], [-7.954, 0.025, 8.59], [-5.995, 3.506, 8.67], [-14.041, 3.374, 8.678], [-1.963, 3.456, 8.583], [-3.992, 0.024, 8.678], [-10.03, 3.425, 8.696], [-12.016, -0.003, 8.681], [-7.081, 0.227, 10.917], [-16.28, -0.686, 10.896], [-14.688, 3.088, 11.145], [-11.809, 5.347, 10.808], [-5.507, 3.14, 11.121], [-12.029, 1.457, 11.069], [-4.522, 0.375, 11.118], [-1.1, 3.685, 10.911], [-10.36, 3.336, 11.146], [-8.271, 4.767, 11.451], [-14.123, 5.435, 11.753], [-3.074, 2.419, 11.873], [-7.823, 2.163, 12.342], [-4.133, 4.952, 12.258], [-1.251, 0.811, 12.494], [-10.579, 6.695, 12.545], [-14.048, 1.111, 12.459], [-1.687, 5.047, 12.862], [-8.158, 6.52, 13.153], [-11.513, 3.856, 13.441], [-6.495, 4.196, 13.288], [-13.031, 5.787, 13.873], [-0.16, 2.778, 13.608], [-3.512, 0.206, 13.599], [-9.92, 1.917, 13.677], [-5.866, 6.682, 14.452], [-12.274, 1.169, 14.54], [-15.436, 5.272, 14.416], [-8.782, 4.126, 14.578], [-2.603, 2.579, 14.465], [-4.09, 4.599, 14.726], [-13.673, 3.205, 14.784], [-7.304, 1.832, 14.803], [-0.89, 0.306, 14.846], [-10.492, 6.002, 14.892], [-4.645, 1.737, 15.731], [-14.329, 0.396, 15.816], [-1.424, 4.512, 15.738], [-11.011, 3.162, 15.918], [-7.859, 6.047, 15.941], [-6.083, 3.783, 16.047], [-15.759, 2.392, 16.148], [-9.353, 1.088, 16.174], [-2.918, 6.523, 16.136], [-12.528, 5.15, 16.358], [-11.756, 0.582, 16.984], [-8.442, 3.422, 16.98], [-2.092, 1.95, 16.9], [-14.949, 4.755, 16.9], [-5.281, 6.153, 16.92], [-10.109, 5.474, 17.673], [-6.855, 1.306, 17.581], [-0.443, 6.873, 17.623], [-13.302, 2.724, 17.623], [-3.631, 4.073, 17.512], [-14.127, 0.372, 18.408], [-10.971, 3.169, 18.507], [-4.467, 1.739, 18.328], [-1.275, 4.525, 18.356], [-7.704, 5.932, 18.445], [-12.672, 5.305, 18.85], [-9.458, 1.161, 18.714], [-2.985, 6.683, 18.698], [-15.852, 2.526, 18.726], [-6.198, 3.929, 18.634], [-12.086, 1.203, 19.759], [-8.9, 3.976, 19.741], [-2.436, 2.573, 19.714], [-15.301, 5.342, 19.701], [-5.618, 6.739, 19.697], [-10.629, 6.164, 20.14], [-7.402, 1.998, 20.005], [-0.94, 0.562, 20.13], [-13.84, 3.325, 20.127], [-4.129, 4.705, 19.949], [-14.633, 0.986, 20.933], [-11.458, 3.832, 20.964], [-5.024, 2.398, 20.806], [-1.769, 5.157, 20.895], [-8.246, 6.638, 20.832], [-13.05, 5.931, 21.642], [-9.797, 1.779, 21.648], [-3.331, 0.355, 21.446], [-0.228, 2.993, 21.559], [-6.646, 4.512, 21.4]]}}], "notes_on_the_results": {"notes": ["at hole barriers under 0.02 eV the Fermi level is inside r²SCAN's own valence band, whose holes may hold the barrier up", "in 1 of its 3 cells the two crystals have mixed, so the interface isn't abrupt: the barrier there is that of the mixed layer found, and not of the contact's own crystal and face, and the interface energy includes the heat of that reaction, as far as this thin cell and short search let it go", "the search could add or remove atoms at the chemical potentials given, as if from a reservoir, and the interface energy includes what that gained; had the two crystals been their only source, with pure elements left over, the same cells would give 1.11 J/m², or less if those elements reacted in turn"]}, "run_times": ["structure search with the learned potential PET-MAD, 3 runs (185 to 221 atoms): 954 to 1,275 s each on 16 vCPUs (AMD EPYC).", "r²SCAN relaxation in our DFT code, 3 runs (185 to 221 atoms): 145 to 651 s each on 60 vCPUs (AMD EPYC, Intel Xeon).", "r²SCAN single point in our DFT code (186 atoms): 1,549 s on 60 vCPUs (Intel Xeon).", "r²SCAN single point in our DFT code, 2 runs (185 to 221 atoms): 285 to 422 s each on 60 vCPUs (AMD EPYC, Intel Xeon)."]}